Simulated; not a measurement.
{"formula": "Sr2IrCu3Ge4", "space_group": "P-4m2", "property": "optical response and colour of a metal", "method": {"name": "r²SCAN", "program": "dft", "known_error": "In our tests on 21 metals, its reflectance near 633 nm missed the measured one by 4 percentage points in the median, but by 19 to 28 in copper, TiN and AuAl₂, and in an earlier test by 38 in VN."}, "notes": ["The spectrum is that of independent particles, without local fields or spin–orbit coupling. The free electrons' damping isn't calculated, but taken as 0.1 eV. The transitions between bands are smeared by 0.1 eV, and their lifetimes, which would smooth peaks and dips, are left out.", "A reflectance is a flat surface's at normal incidence, and the colour is that of its mirror reflection in daylight. They and ε are means over polarisations. The film is free-standing and has that mean ε, and the sunlight is AM1.5G. The sphere is far smaller than the wavelength, and a value for a range is a mean over photon energy.", "r²SCAN puts the filled d bands of Cu too high, so any transitions from them begin too low, in a true metal by some tenths of an eV.", "The lowest plasmon is taken as the first energy at which ε₁ rises through zero with an ε₂ under 2, or under 5 if that zero is sharp. The strongest peak of energy loss can lie far higher. Over 8 eV ε₁ often grazes zero, so the plasmon can be many eV wide, and another zero could have counted. Its energy hasn't been tested against measurement."], "values": {"unscreened_plasma_energy_of_free_electrons_eV": 5.09, "least_unscreened_plasma_energy_over_polarisations_eV": 2.73, "polarisation_of_plasmon_and_onset": "across c", "lowest_plasmon_eV": 14.4, "interband_onset_eV": null, "reflectance_percent": {"450 nm": 38, "550 nm": 57, "633 nm": 68, "650 nm": 68}, "permittivity_at_633_nm": {"ε1": -9.6, "ε2": 10}, "interband_ε2": {"0.5 eV": 52, "0.75 eV": 31, "1 eV": 42, "1.25 eV": 32, "1.5 eV": 18, "2 eV": 9.5, "3 eV": 6.9, "5 eV": 7.4}, "plasmonic_quality_−ε1/ε2_at_633_nm": 0.91, "colour_CIELAB": {"L*": 80, "a*": 3, "b*": 19, "C*": 19}, "sunlight_absorbed_by_an_opaque_piece_percent": 36, "daylight_through_a_10_nm_film_percent": 44, "width_of_hyperbolic_range_eV": 0.0, "absorption_of_a_small_sphere_in_water_um2_per_um3": {"400 to 700 nm": 28, "700 to 1350 nm": 4.3}, "mean_interband_ε2_from_800_to_2500_nm": 34}, "structure": {"cell": {"a": 4.245, "c": 10.289}, "sites": [["Sr", "2g", 0, 0.5, 0.2526], ["Ir", "1a", 0, 0, 0], ["Cu", "1b", 0.5, 0.5, 0], ["Cu", "2g", 0, 0.5, 0.6292], ["Ge", "1c", 0.5, 0.5, 0.5], ["Ge", "1d", 0, 0, 0.5], ["Ge", "2g", 0, 0.5, 0.8747]], "relaxed_in": "r²SCAN", "starting_structure": "a calculated one from the Alexandria database"}, "ground_state": {"method": "r²SCAN", "program": "dft", "energy_above_hull_meV_per_atom": 67, "magnetic_order": "none"}, "notes_on_the_results": {"notes": ["The free electrons' plasma energy is 5.09 eV (5.9 across c and 2.7 along c). The plasmon is given for light polarised across c, where the crystal conducts best. That polarisation's ε₁ first rises through zero at 3.19 eV, but with an ε₂ of 7.4 that is too damped to count as a plasmon. The lowest zero that is sharp, or has little loss, is the plasmon at 14.40 eV.", "Up to 8 eV, the mean ε₂ of the transitions between bands has local peaks of 44 at 1.0 eV and 8.7 at 3.7 eV. For light polarised across c, the ε₂ of the transitions between bands is already over 1 at 0.3 eV, the lowest energy that is looked at, so no onset is given. A clear window, in which it stays under 1 just above the plasmon, is looked for only where the plasmon lies under 5 eV.", "At 633 nm, by axis, ε is −12 + 8.8i across c and −4.6 + 14i along c. Depending on the polarisation, it reflects 74% across c and 55% along c, a contrast of 18 points by the unrounded values.", "Between 0.5 and 5 eV, a small sphere of it in water absorbs with its most prominent peak at 2.70 eV, where its cross-section for each volume is 38 μm² per μm³ and ε is −2.4 + 6.5i for the polarisation that absorbs most. By 5 eV that cross-section has risen further, to 64. The sphere's plasmon needs ε₁ near −3.5 and a small ε₂.", "From 3.76 eV to 5.32 eV, ε₁ is negative for one polarisation and positive for another, and that is the widest of several such stretches. But to count as hyperbolic it has to be larger in size than ε₂ in both, and no such range is 0.05 eV wide. Within that stretch it comes nearest at 4.96 eV, where ε is −1.4 + 6.3i across c and 3.5 + 9.9i along c."]}, "run_times": {"this_property": ["r²SCAN single point with independent-particle optics (10 atoms, 294 k-points, 147-point k-mesh for the optics, 147 bands, k·p interpolation between the k-points): 89 s on 4 vCPUs (AMD EPYC)."]}}